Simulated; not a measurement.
{"formula": "PrAlO3", "space_group": "R-3c", "property": "band gap", "method": {"name": "HSE06, without phonons or spin–orbit coupling", "program": "our DFT code"}, "notes": ["Real 4f levels can lie within the gap, and absorb light below it.", "Coordinates of k are in the reciprocal axes of the conventional cell.", "The remaining notes are on the crystal's structure and ground state.", "Pr is calculated as trivalent, with its 4f electrons held in the core, so their moment and levels are left out. Its PAW file is pslibrary's, regenerated with an added f projector that was set by agreement with VASP.", "Pr's filled 4f level can really lie above the anions' bands, and narrow the gap greatly. Pr₂O₃'s measured optical gap is 3.9 eV (quoted by Boust et al., arXiv:2110.00400), while in our test HSE06 gave 5.3 with Pr's 4f shell frozen."], "structure": {"cell": {"a": 5.353, "c": 12.995}, "sites": [["Pr", "6a", 0, 0, 0.25], ["Al", "6b", 0, 0, 0], ["O", "18e", 0.4585, 0, 0.25]], "relaxed_in": "r²SCAN", "starting_structure": "a calculated one from the Materials Project"}, "values": {"band_gap_eV": 5.45, "gap_type": "indirect", "valence_top_at": "zone-boundary point k = (0, 0.5, 1)", "conduction_bottom_at": "Γ", "least_direct_gap_eV": 5.51, "least_direct_gap_at": "Γ"}, "ground_state": {"method": "r²SCAN", "program": "our DFT code", "energy_above_hull_meV_per_atom": 0, "band_gap_eV": 4.49, "magnetic_order_without_4f_moments": "none"}, "notes_on_the_results": {"on_the_method": {"known_error": "In our tests on crystals other than halides to which it gave 4 to 6 eV, HSE06 missed 14 measured band gaps by 0.4 eV on average, nearly always too narrow, and 28 edges of absorption by as much, either way."}}, "run_times": {"this_property": ["Our DFT code, HSE06 single point (10 atoms, 4×4×4 k-mesh): 13 s on 16 vCPUs (AMD EPYC)."]}}